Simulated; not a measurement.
{"formula": "SiC", "space_group": "P3m1", "property": "point defect", "of": {"defect": "P on C's site", "site": ["C", "1a", 0, 0, 0.5509]}, "method": {"name": "r²SCAN supercell at one k-point, searched from several starting structures in PBEsol, corrected for its size, and set against HSE06's band edges", "program": "VASP 6.6.1, with our DFT code for the band edges and the permittivity, and pydefect 0.10.1 for the correction", "known_error": "Twenty donors' levels were 0.15 eV from measured ones on average, but the seven deeper than 0.1 eV were 0.4 off and the worst 1.4; formation energies were 0.5 eV off for Schottky and Frenkel pairs, nearly all in halides, and a like calculation of neutral oxygen vacancies was 0.8 eV off."}, "notes": ["The remaining notes are on the crystal's structure and ground state.", "The gap in r²SCAN is typically 20 to 30% too narrow, by our tests."], "caution": "Some of these results are doubtful; see the notes after them.", "values": {"host_band_gap_eV": 2.63, "stable_charges": [1, 0], "transition_levels": [{"charges": "+1/0", "above_valence_band_eV": 2.58, "below_conduction_band_eV": 0.05, "kind": "shallow donor"}], "formation_energy_with_fermi_level_at_valence_band_top_eV": {"+1": -0.09, "0": 2.5}, "formation_energy_with_fermi_level_in_mid_gap_eV": 1.23, "growth_for_these_energies": {"favours_the_defect": "most", "chemical_potentials_from_elements_at_0_K_eV": {"P": -0.11, "C": -0.34}, "in_equilibrium_with": ["solid SiP from the Materials Project"]}}, "measured": ["Measured on SiC (6H, P63mc): defect level below the conduction band 0.135 eV (for P, donor, deeper of two levels).", "Measured on SiC (phase not stated): defect level below the conduction band 60 meV (for P, donor, hexagonal site).", "Measured on SiC (6H, P63mc): defect level below the conduction band 0.085 eV (for P, donor).", "Measured on SiC (6H, P63mc): defect level below the conduction band 73.5 meV, or 0.0735 eV (for P, donor, one of three levels)."], "structure": {"cell": {"a": 3.078, "c": 12.593}, "sites": [["Si", "1a", 0, 0, 0], ["Si", "1a", 0, 0, 0.4005], ["Si", "1b", "1/3", "2/3", 0.2001], ["Si", "1b", "1/3", "2/3", 0.6005], ["Si", "1c", "2/3", "1/3", 0.8003], ["C", "1a", 0, 0, 0.15], ["C", "1a", 0, 0, 0.5509], ["C", "1b", "1/3", "2/3", 0.3505], ["C", "1b", "1/3", "2/3", 0.7505], ["C", "1c", "2/3", "1/3", 0.9503]], "relaxed_in": "r²SCAN", "starting_structure": "a calculated one from the Materials Project"}, "ground_state": {"method": "r²SCAN", "program": "our DFT code", "energy_above_hull_meV_per_atom": 0, "magnetic_order": "none"}, "notes_on_the_results": {"notes": ["Charges from +1 to −1 were calculated, in a supercell of 120 atoms whose images lie 10.7 Å apart. There, at one mean-value k-point, away from Γ, VASP relaxed twelve defect structures with PBEsol, and then, with r²SCAN, the best at each charge that the defect held. A relaxation stops, often at its first step in the second functional, once it is predicted to gain under 4 meV more in the first or 8 meV in the second, and that gain is counted. One that runs out of steps may have up to 50 meV left. The size correction (after Kumagai and Oba) uses a static permittivity of 9.8 to 10.2 by axis. Of three sites it is on the one that is lowest at a charge of +1, by 0.09 and 0.09 eV in PBEsol. Its other charges were started only there, and on another site its levels may differ. Of the five sites that C has, only three were calculated.", "Aligned by the mean electrostatic potential, HSE06's valence-band top lies 0.49 eV below r²SCAN's, and its conduction-band bottom 0.02 eV above r²SCAN's, whose gap is 2.12 eV with the supercell's settings. Unless it is said below, a deep level stays put while those edges move, so its depth changes by that edge's shift.", "The level (+1/0) is shallow: no deeper state of its electron was found by a search that began in PBEsol, and a hydrogen-like model with a calculated band mass of 0.36 free-electron masses binds it by roughly 0.05 eV.", "At a charge of +1, it has 4 Si at 2.15 Å, where C had 4 Si at 1.89 Å.", "At a charge of −1 the extra electrons spread widely from each of the search's usual starting structures that settled in PBEsol, whose conduction band lies too low. So four distorted starting structures were relaxed again at a k-point where that band lies 0.56 eV higher. None gave a settled structure with those electrons localised in the gap. A DX centre isn't ruled out.", "With the Fermi level less than 0.09 eV above the valence-band top its energy is below zero, so it would form until it had pushed the Fermi level back.", "Only the nearest neighbours are listed, so longer bonds may be left out. HSE06 often makes so wide a gap too narrow, by a few tenths of an eV or, in the widest, by over 2 eV, so levels may lie further from one edge or both than is given, and one just inside the true gap may be missed. The edges' error also passes into the formation energies of charged states, and of those with a shallow or localised carrier.", "Another form of this crystal is 1 meV per atom lower, so this one may be unstable to a distortion that this supercell can't hold.", "The remaining notes are on the crystal's structure and ground state.", "Another structure of this formula is level with the crystal within the error of its estimate. The estimate rests on a stored DFT result in VASP's r²SCAN, shifted by a fit to the scale of our DFT code's r²SCAN. Only the shift depends on a structure that a learned potential relaxed."]}, "run_times": {"this_property": ["Our DFT code, r²SCAN single point (10 atoms, 144 k-points): 7 s on 4 vCPUs (AMD EPYC).", "Our DFT code, HSE06 single point with band energies (10 atoms, 144 k-points, bands at 1 k-point): 27 s on 16 vCPUs (AMD EPYC).", "Our DFT code, r²SCAN single point with band energies (10 atoms, 225 k-points, bands at 4 k-points): 5 s on 4 vCPUs (AMD EPYC).", "Our DFT code, r²SCAN DFPT Γ-point phonons, permittivity and Born charges with their ground state (10 atoms, 144 k-points, further k-points of its own for the field's response): 15 s on 16 vCPUs (AMD EPYC).", "pydefect, finite-size charge corrections, 11 runs: 2 to 3 s each on 4 vCPUs (AMD EPYC), summing to 29 s.", "Its runs, timed or not, include those on the perfect crystal, and any on an element, but not those behind its hull of competing phases."]}}